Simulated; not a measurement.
{"formula": "CsFe2Cl6", "space_group": "C2", "property": "Bader charges", "method": {"name": "r²SCAN+U+rVV10 (U = 2.5 eV on Fe), with Bader's analysis of the density", "program": "our DFT code", "known_error": "In our tests on over 100 crystals, our DFT code's and VASP's mean charges of an element differed by 0.01 e in the median, and by about 0.3 e at most, in perchlorates, where our DFT code's match a calculation with all the electrons."}, "notes": ["Sites are numbered by element in the order of the structure's list, and are given only where an element's atoms differ by 0.05 e or more.", "A Bader charge is not an oxidation state: in a salt it's usually smaller, and in an alloy it also counts how the atoms share the space.", "Our own script averages the atoms' charges, and gives any maximum of the density on a bond between two like atoms of a non-metal or metalloid to those atoms.", "The remaining notes are on the crystal's structure and ground state.", "In our tests on five chlorides and bromides, the gap in r²SCAN with a U was up to 1.5 eV too narrow.", "r²SCAN+U+rVV10 can choose the wrong magnetic order, or give one to a crystal that really has none.", "With a U, an order of the d orbitals can distort a crystal far more than it really does."], "structure": {"cell": {"a": 12.925, "b": 14.975, "c": 6.102, "beta": 99.41}, "sites": [["Cs", "2a", 0, 0, 0], ["Cs", "2b", 0, 0.2713, 0.5], ["Fe", "4c", 0.1861, 0.7081, 0.9089], ["Fe", "4c", 0.1926, 0.5539, 0.3946], ["Cl", "4c", 0.1052, 0.4389, 0.2337], ["Cl", "4c", 0.1184, 0.8266, 0.7382], ["Cl", "4c", 0.1277, 0.5808, 0.7402], ["Cl", "4c", 0.1318, 0.0614, 0.5373], ["Cl", "4c", 0.1346, 0.6996, 0.2424], ["Cl", "4c", 0.1412, 0.2097, 0.0436]], "relaxed_in": "r²SCAN+U+rVV10 (U = 2.5 eV on Fe)", "starting_structure": "a calculated one from the Alexandria database"}, "values": {"mean_charges_e": {"Cs": 0.9, "Fe": 1.45, "Cl": -0.63}, "charges_of_unlike_sites_e": {"Fe1": 1.61, "Fe2": 1.3, "Cl1": -0.68, "Cl2": -0.57, "Cl3": -0.6, "Cl4": -0.72, "Cl5": -0.61, "Cl6": -0.62}, "mean_basin_volumes_Å3": {"Cs": 38.8, "Fe": 12.5, "Cl": 33.8}}, "ground_state": {"method": "r²SCAN+U+rVV10", "program": "our DFT code", "energy_above_hull_meV_per_atom": 105, "magnetic_order": "antiferromagnetic"}, "notes_on_the_results": {"notes": ["The basins leave out 8% of the cell, where the density is under 0.001 electrons per bohr³.", "The remaining notes are on the crystal's structure and ground state.", "The crystal's relaxation began in space group C2/c with 18 atoms in the primitive cell, and didn't keep that symmetry."]}, "run_times": {"this_property": ["Our DFT code, r²SCAN+U+rVV10 single point with Bader charges (36 atoms, 40 k-points, spin-polarised): 3.2 min on 16 vCPUs (AMD EPYC)."]}}